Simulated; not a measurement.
{"formula": "CsCd(SCN)3", "space_group": "P2_1/c", "property": "spin–orbit splittings at the band edges", "method": {"name": "r²SCAN with spin–orbit coupling", "program": "dft", "known_error": "In our tests on 11 semiconductors with no atom heavier than tellurium, r²SCAN's split-off energies were typically 5% under the measured ones (in Carrier and Wei, arXiv:cond-mat/0403409), while its gaps are usually too narrow, and its spin splittings have had only one test against measurement (Sakano et al., arXiv:1205.3005)."}, "notes": ["The bands, and so the gap, were made self-consistent with spin–orbit coupling, with no atom moved.", "The crystal has an inversion, which with time reversal keeps every level twofold, so no band's spins are split.", "Coordinates of k are in the reciprocal axes of the conventional cell.", "The remaining notes are on the crystal's structure and ground state.", "The gap in r²SCAN is typically 20 to 30% too narrow, by our tests."], "structure": {"cell": {"a": 10.97, "b": 7.188, "c": 16.677, "beta": 131.17}, "sites": [["Cs", "4e", 0.1765, 0.0223, 0.6916], ["Cd", "2a", 0, 0, 0], ["Cd", "2d", 0.5, 0, 0.5], ["C", "4e", 0.1479, 0.5398, 0.7487], ["C", "4e", 0.2471, 0.221, 0.0015], ["C", "4e", 0.3225, 0.7201, 0.0908], ["N", "4e", 0.1174, 0.0334, 0.1745], ["N", "4e", 0.15, 0.2466, 0.5092], ["N", "4e", 0.1943, 0.7142, 0.546], ["S", "4e", 0.1905, 0.644, 0.8514], ["S", "4e", 0.3796, 0.1656, 0.9903], ["S", "4e", 0.5, 0.1225, 0.3415]], "relaxed_in": "r²SCAN", "starting_structure": "a measured one from the Crystallography Open Database"}, "values": {"r²SCAN_gap_without_the_coupling_eV": 3.51, "r²SCAN_gap_with_the_coupling_eV": 3.51, "valence_top_at": "near k = (0.5, 0.33, −1)", "conduction_bottom_at": "Γ", "valence_spin_splitting_meV": 0, "valence_spin_splitting_coefficient_α_eV_Å": 0, "conduction_spin_splitting_meV": 0, "conduction_spin_splitting_coefficient_α_eV_Å": 0}, "ground_state": {"method": "r²SCAN", "program": "dft", "energy_above_hull_meV_per_atom": 199, "magnetic_order": "none"}, "notes_on_the_results": {"notes": ["Without the coupling, neither edge is a threefold level that lies clear of the other bands, so no split-off energy is given."]}, "run_times": {"this_property": ["r²SCAN+SOC single point with band energies (44 atoms, 12 k-points, with a search for the band edges over many further k-points): 63 s on 16 vCPUs (Intel Xeon)."]}}